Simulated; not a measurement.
{"formula": "Ti3PdN", "space_group": "Pm-3m", "property": "electric field gradients and quadrupole couplings", "method": {"name": "r²SCAN", "program": "dft", "known_error": "In our tests on 74 crystals, 83 quadrupole couplings of various elements lay typically 10% from the measured ones, and within 25% four times in five, though small ones can be far off."}, "notes": ["The gradients are for atoms at rest. Vzz is the tensor's principal value of largest size. A coupling is the size of eQVzz/h, for the isotope's tabulated quadrupole moment Q (Stone, IAEA, INDC(NDS)-0833, 2021)."], "values": {"sites": {"Ti": {"Vzz_1e21_V_per_m2": -8.02, "asymmetry": 0.0, "Vzz_axis": "along ⟨100⟩ (towards a neighbouring N)", "isotope": "49Ti", "quadrupole_coupling_size_MHz": 47.9, "highest_NQR_line_MHz": 10.3}, "Pd": {"Vzz_1e21_V_per_m2": 0.0}, "N": {"Vzz_1e21_V_per_m2": 0.0}}}, "structure": {"cell": {"a": 4.091}, "sites": [["Ti", "3c", 0, 0.5, 0.5], ["Pd", "1a", 0, 0, 0], ["N", "1b", 0.5, 0.5, 0.5]], "relaxed_in": "r²SCAN", "starting_structure": "a calculated one from the Alexandria database"}, "ground_state": {"method": "r²SCAN", "program": "dft", "energy_above_hull_meV_per_atom": 15, "magnetic_order": "none"}, "notes_on_the_results": {"notes": ["Among the atoms of Ti, Vzz lies along 3 different directions.", "The remaining notes are on the crystal's structure and ground state.", "The crystal lies 15 meV per atom above another structure of this formula, one from Alexandria in space group Imma."]}, "run_times": {"this_property": ["r²SCAN single point with electric field gradients, 2 runs (5 atoms): 12 s (2,916 k-points) and 19 s (5,488 k-points) on 4 vCPUs (Intel Xeon)."]}}